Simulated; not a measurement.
{"formula": "Nb0.733Ti0.267C", "space_group": "Fm-3m", "property": "random alloy", "of": {"alloy": "Nb1-xTixC", "x": 0.267}, "method": {"name": "r²SCAN on a special quasirandom cell of 60 atoms, at 0 K and without the entropy of mixing", "program": "The DFT code, and icet 4.0 for the arrangement", "known_error": "We have no test on such alloys, and in our tests on eight alloys of two metals, the mixing energy missed the measured or fitted one by 17 meV per atom on average, and by 48 in Cu–Au."}, "notes": ["Neither end member was found to have moments, and the cell was calculated without spin.", "The distances are means over each shared site's 6 nearest atoms.", "Our list of phases has no other structure of this formula, so none was compared."], "caution": "Some of these results are doubtful; see the notes after them.", "structure": {"cell": {"a": 4.444}, "sites": [[{"Nb": 0.733, "Ti": 0.267}, "4a", 0, 0, 0], ["C", "4b", 0.5, 0.5, 0.5]], "relaxed_in": "r²SCAN", "starting_structure": "one between the relaxed NbC and TiC, both begun in the structure of NbC, which is a measured one from the Crystallography Open Database"}, "values": {"mixing_energy_meV_per_atom": -22.7, "interaction_parameter_eV_per_shared_site": -0.232, "formation_energy_eV_per_atom": -0.751, "density_g_per_cm3": 7.03, "volume_Å3_per_atom": 10.97, "volume_above_vegards_law_percent": 0.2, "mean_nearest_neighbour_distances_Å": {"Nb–C": 2.23, "Ti–C": 2.2}}, "ground_state": {"method": "r²SCAN", "program": "dft", "energy_above_hull_meV_per_atom": 1}, "notes_on_the_results": {"notes": ["By a learned potential, NbC would distort in this structure and gain 1 meV per atom. Its energy and volume leave that out, while the alloy's cell was free to distort, so the mixing energy may be too low, and the departure from Vegard's law may be the distortion's.", "Among measured and predicted phases the hull is of TiNb2C3 (C2/m), Nb6C5 (C2/m) and C, and lies 24 meV per atom below the end members in this structure, from which the mixing energy is taken.", "The mixing energy takes the end members on the cell's own k-points, and would be −22.3 meV per atom with them on their usual meshes. In our tests on small cells of metals, the k-points left errors of up to 4 meV per atom in the mixing energy.", "The structure is the supercell's average, in NbC's symmetry, and the atoms lie up to 0.04 Å from its sites. A learned potential took the relaxation's first steps, and DFT finished it.", "The formation energy is relative to bcc Nb, ω-Ti (lower in r²SCAN than its usual form) and graphite."]}, "run_times": {"this_property": ["r²SCAN single point, 10 runs (2 atoms): from 2 s (13×13×13 k-mesh, spin-polarised, light settings) to 11 s (4,500 k-points) on 4 vCPUs (AMD EPYC), summing to 52 s.", "r²SCAN single point (60 atoms, 150 k-points): 2.6 min on 16 vCPUs (AMD EPYC).", "r²SCAN relaxation, 4 runs (2 atoms): from 3 s (21×21×21 k-mesh, 2 steps) to 7 s (22×22×22 k-mesh, 4 steps) on 4 vCPUs (AMD EPYC), summing to 20 s.", "r²SCAN relaxation (60 atoms, 64 k-points, 5 steps): 2.2 min on 16 vCPUs (AMD EPYC).", "r²SCAN single point with band energies, 2 runs (2 atoms, bands at 298 k-points): 3 s (12×12×12 k-mesh) and 4 s (13×13×13 k-mesh) on 4 vCPUs.", "The learned potential PET-MAD, first guess at the structure, which DFT may not use (2 atoms): 11 s on 4 vCPUs (Intel Xeon).", "The learned potential PET-MAD, relaxations of the shaken end members, with the choice of their supercell (60 atoms): 36 s on 4 vCPUs (Intel Xeon).", "icet and the learned potential PET-MAD, search for a special quasirandom structure, and its relaxation to start DFT from (60 atoms): 22 s on 4 vCPUs (Intel Xeon).", "Together these used 88 vCPU-minutes.", "Its runs, timed or not, include those on its pure end members."]}}